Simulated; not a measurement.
{"reaction": "Mg(EtCp)2 + H2O → Mg(EtCp)(OH) + EtCpH", "what": "Exchange of EtCp in bis(ethylcyclopentadienyl)magnesium with H2O, in the gas", "ligands": {"EtCp": "ethylcyclopentadienyl", "OH": "hydroxo"}, "about": "Each species is calculated as one uncharged molecule in vacuum, in its lowest form found, whatever its form in a real solid, liquid or vapour. Molecules are chosen to fill series, and some have never been made.", "series": ["Exchange of EtCp in M(EtCp)2 with H2O, in the gas", "Exchange of X in MgX2 with H2O, in the gas", "Exchange of EtCp in Mg(EtCp)2 with a co-reactant, in the gas"], "method": {"program": "The DFT code, in Gaussian basis sets, with all electrons and scalar relativity (X2C).", "structures": "Shapes, conformers and spins were searched with the learned potential OrbMol-v2. The lowest few of each spin were then relaxed in PBE0-D3(BJ), which also gave the harmonic vibrations. That used x2c-TZVPPall on C and H, and the energies' basis on other atoms.", "energies": "Single points on those structures, each with a search for lower electronic states, in x2c-TZVPPall (quadruple zeta from K on) with added diffuse functions, and with no counterpoise correction. Open shells are unrestricted, and so is a singlet where that lowers it. Each species has the spin that is lowest in ωB97M-V, which is the main method. ωB97M(2) is a double hybrid.", "CCSD(T)": "On restricted Hartree–Fock orbitals, in x2c-TZVPPall, plus MP2's change on going to x2c-QZVPPall with added diffuse functions. Hf to Hg instead have cc-pwCVTZ-PP and cc-pwCVQZ-PP, with core potentials. The valence is correlated, with any shells just under it, and the rest is frozen. It isn't extrapolated to a complete basis.", "thermal_terms": "An ideal gas at 1 bar, of rigid rotors with PBE0-D3(BJ)'s unscaled harmonic vibrations. The entropy of modes under about 100 cm⁻¹ is damped by Grimme's formula. Only one conformer counts, so entropies and free energies of floppy molecules are rough. All the methods share these terms, and the spin–orbit shift.", "charges_and_bond_orders": "Intrinsic charges and spin populations come from the DFT code's own form of intrinsic atomic orbitals, and bond orders are Wiberg–Mayer indices in similar orbitals.", "spin_orbit_coupling": "Only degenerate radicals' first-order lowering is counted, from their PBE0 orbitals, or for a free atom from the DFT code's built-in PBE atom."}, "check_against_measurements": "This reaction counts as unchecked, as the check had too few cases like it. On 30 measured exchange enthalpies (nearly all the mean, per ligand, of replacing all of a centre's halides, methyls or hydrides with HF or water), ωB97M-V is off by a mean of 5 kJ/mol (11%), and passes the marks that were set beforehand.", "check_of_the_search": "Of 139 random reactions that were searched again, with 2.5 times the effort and other random starts, 0 of 263 species and 2 of 32 saddles came out over 4 kJ/mol lower. The largest fall in a barrier was 41 kJ/mol (13%). The reaction enthalpies moved by a mean of 0.1 kJ/mol (0.04%). That leaves out 1 whose repeat hadn't ended.", "products_less_reactants": {"enthalpy_at_298_K_kJ_per_mol": {"ωB97M-V": 37.0, "PBE0-D3(BJ)": 43.6, "r²SCAN-D4": 38.6, "ωB97M(2)": 37.7, "CCSD(T)": 34.8}, "agreement": "The 5 values agree on its sign. They span 9 kJ/mol, or 24% of ωB97M-V's.", "its_parts_kJ_per_mol": {"ωB97M-V electronic energy": 39.5, "spin–orbit shift": 0.0, "PBE0-D3(BJ) zero-point energy": -0.5, "heating to 298 K": -2.1}, "PBE0-D3(BJ)_entropy_at_298_K_J_per_mol_K": 63, "ωB97M-V_Gibbs_energy_at_1_bar_kJ_per_mol": {"298 K": 18, "500 K": 5, "700 K": -8}, "D3(BJ)_dispersion's_part_of_PBE0's_value_kJ_per_mol": 17.2}, "barrier": {"path": "One step, in the reactant's spin, in which one molecule of the co-reactant binds to the centre, and passes a hydrogen to the leaving ligand's donor atom. No other mechanism was searched, and one may be faster. Any complex of the two reactants isn't calculated here. Where a Lewis acid meets a base such as NH3 or H2O, the barrier from their complex can be higher by 100 kJ/mol or more.", "search": "It's the lowest found in 40 tries with the learned potential OrbMol-v2, refined in PBE0-D3(BJ). Only the potential's own saddle, which lies close by, was followed downhill to both sides.", "check_against_measurements": "This kind of step is unchecked, as the check had no such case. A check on 9 measured activation energies (of β-hydride elimination from alkyls of B, Al and Ga, and of the decay of SiH4, Si2H6 and GeH4) missed its marks, as only 5 gave a saddle in PBE0. With ωB97M-V added for such saddles, 9 of the same cases give one, and ωB97M-V is off by a mean of 10 kJ/mol (6.3%), and most on Si2H6, whose saddle lies under its products. Its changes between like molecules are 83% off, and too few are clear for a verdict.", "notes": ["In enthalpy the saddle lies below the separate products, so parting those takes more than this barrier."], "from_the_separate_reactants_to_the_saddle_without_tunnelling": {"enthalpy_at_298_K_kJ_per_mol": {"ωB97M-V": 15.4, "PBE0-D3(BJ)": 9.6, "r²SCAN-D4": -1.7, "ωB97M(2)": 18.1, "CCSD(T)": 18.8}, "agreement": "The 5 values leave its sign open, as at least one is within 4 kJ/mol of zero. They span 21 kJ/mol, or 133% of ωB97M-V's.", "its_parts_kJ_per_mol": {"ωB97M-V electronic energy": 24.5, "spin–orbit shift": 0.0, "PBE0-D3(BJ) zero-point energy": -4.4, "heating to 298 K": -4.7}, "PBE0-D3(BJ)_entropy_at_298_K_J_per_mol_K": -148, "ωB97M-V_Gibbs_energy_at_1_bar_kJ_per_mol": {"298 K": 60, "500 K": 90, "700 K": 120}, "D3(BJ)_dispersion's_part_of_PBE0's_value_kJ_per_mol": -11.0}, "saddle_in_PBE0-D3(BJ)": {"imaginary_wavenumber_cm⁻¹": 729, "breaking": [{"bond": "O–H", "length_Å": 1.413, "order": 0.29}, {"bond": "Mg–C", "length_Å": 3.161, "order": 0.0}], "forming": [{"bond": "C–H", "length_Å": 1.268, "order": 0.52}, {"bond": "Mg–O", "length_Å": 1.906, "order": 0.25}], "moving_hydrogen's_intrinsic_charge_e": 0.29, "centre's_intrinsic_charge_e": 1.73, "atoms_Å": "Mg 0.000 0.000 0.000; C 0.694 1.874 -1.226; C -0.281 1.211 -2.015; C -0.095 0.643 -3.387; C 1.223 -0.089 -3.590; C -1.498 1.260 -1.297; C -1.280 1.948 -0.079; C 0.076 2.335 -0.042; H 1.730 2.025 -1.494; H -0.168 1.452 -4.123; H -0.928 -0.031 -3.608; H 1.312 -0.935 -2.904; H 2.074 0.570 -3.411; H 1.311 -0.472 -4.608; H -2.438 0.850 -1.637; H -2.024 2.159 0.675; H 0.563 2.871 0.759; C 0.208 -3.017 0.919; C 0.227 -2.965 -0.536; C 1.280 -3.568 -1.402; C 2.690 -3.085 -1.081; C -0.840 -2.200 -0.941; C -1.631 -1.844 0.221; C -1.036 -2.391 1.328; H 0.656 -3.833 1.476; H 1.246 -4.658 -1.294; H 1.045 -3.358 -2.448; H 2.954 -3.302 -0.044; H 2.776 -2.007 -1.225; H 3.424 -3.573 -1.724; H -1.081 -1.949 -1.965; H -2.555 -1.283 0.203; H -1.372 -2.291 2.350; O 1.355 -0.652 1.171; H 0.936 -2.001 1.136; H 2.292 -0.516 1.048"}}, "rates": {"method": "Transition-state theory for this one path, with no tunnelling or recrossing, for a free precursor molecule in 100 Pa of the co-reactant. It's capped where the step or its reverse would outrun the collisions of hard spheres 5 Å across. Where the two bind by over about 90 kJ/mol, most of the precursor can be held as their complex, and reacts more slowly than this. It's the forward rate alone, in the high-pressure limit, so a small molecule at a reactor's pressure can be far slower, and a surface far faster. The rates aren't checked against measurements, and an error of 10 kJ/mol changes one 8-fold at 300 °C. The methods share their entropies, whose error can be tenfold too, and isn't in the spread.", "200 °C": {"log10_of_the_rate_per_s": {"ωB97M-V": 0.5, "PBE0-D3(BJ)": 1.1, "r²SCAN-D4": 2.4, "ωB97M(2)": 0.2, "CCSD(T)": 0.1}, "spread_across_methods_in_powers_of_ten": 2.3, "in_ωB97M-V": {"set_by": "the saddle", "ΔH_kJ_per_mol": 16, "log10_of_the_prefactor_of_exp(−ΔH/RT)_per_s": 2.2}}, "300 °C": {"log10_of_the_rate_per_s": {"ωB97M-V": 0.8, "PBE0-D3(BJ)": 1.4, "r²SCAN-D4": 2.4, "ωB97M(2)": 0.6, "CCSD(T)": 0.5}, "spread_across_methods_in_powers_of_ten": 1.9, "in_ωB97M-V": {"set_by": "the saddle", "ΔH_kJ_per_mol": 16, "log10_of_the_prefactor_of_exp(−ΔH/RT)_per_s": 2.3}}, "400 °C": {"log10_of_the_rate_per_s": {"ωB97M-V": 1.1, "PBE0-D3(BJ)": 1.6, "r²SCAN-D4": 2.5, "ωB97M(2)": 0.9, "CCSD(T)": 0.9}, "spread_across_methods_in_powers_of_ten": 1.6, "in_ωB97M-V": {"set_by": "the saddle", "ΔH_kJ_per_mol": 17, "log10_of_the_prefactor_of_exp(−ΔH/RT)_per_s": 2.5}}}, "species": [{"species": "Mg(EtCp)2", "name": "bis(ethylcyclopentadienyl)magnesium", "formula": "C14H18Mg", "spin": "singlet", "starts_relaxed": {"by the learned potential": 44, "by DFT, until clearly higher": 2}, "in_PBE0-D3(BJ)": {"bonds_to_the_centre": [{"ligand": "EtCp", "count": 2, "binds": "by 5 of its 5 possible donor atoms", "distances_Å": {"Mg–C": [2.315, 2.318, 2.32, 2.324, 2.344]}, "sum_of_those_bonds'_orders": 0.31, "ligand's_intrinsic_charge_e": -0.89}], "angles_degrees": {"EtCp–Mg–EtCp": [180]}, "centre's_charge_e": {"intrinsic": 1.78, "Bader": 1.71}, "dipole_moment_D": 0.65, "highest_filled_level_eV": -6.04, "orbital_gap_eV": 5.79, "zero_point_energy_kJ_per_mol": 735.8, "entropy_at_298_K_J_per_mol_K": 509, "strongest_harmonic_infrared_bands_[cm⁻¹,km/mol]": [[506, 100], [776, 209], [785, 84], [844, 123], [3122, 136]], "atoms_Å": "Mg 0.000 0.000 0.000; C 0.862 2.114 0.412; C 1.254 1.762 -0.904; C 2.654 1.646 -1.424; C 3.607 0.905 -0.499; C 0.069 1.619 -1.666; C -1.043 1.895 -0.834; C -0.551 2.203 0.452; H 1.528 2.309 1.240; H 3.047 2.652 -1.610; H 2.629 1.153 -2.399; H 3.270 -0.120 -0.326; H 3.679 1.395 0.473; H 4.613 0.861 -0.922; H 0.029 1.366 -2.716; H -2.081 1.876 -1.132; H -1.145 2.462 1.316; C 0.970 -1.852 1.018; C 0.715 -2.210 -0.328; C 1.737 -2.648 -1.332; C 1.531 -2.077 -2.727; C -0.690 -2.156 -0.514; C -1.292 -1.782 0.712; C -0.264 -1.592 1.661; H 1.948 -1.810 1.478; H 2.731 -2.377 -0.966; H 1.731 -3.742 -1.390; H 1.574 -0.985 -2.714; H 0.559 -2.362 -3.133; H 2.297 -2.436 -3.417; H -1.217 -2.386 -1.428; H -2.351 -1.664 0.888; H -0.395 -1.304 2.694"}}, {"species": "H2O", "name": "water", "formula": "H2O", "smiles": "O", "spin": "singlet"}, {"species": "Mg(EtCp)(OH)", "name": "(ethylcyclopentadienyl)(hydroxo)magnesium", "formula": "C7H10MgO", "spin": "singlet", "starts_relaxed": {"by the learned potential": 36, "by DFT, until clearly higher": 3}, "in_PBE0-D3(BJ)": {"bonds_to_the_centre": [{"ligand": "EtCp", "count": 1, "binds": "by 5 of its 5 possible donor atoms", "distances_Å": {"Mg–C": [2.294, 2.296, 2.298, 2.3, 2.313]}, "sum_of_those_bonds'_orders": 0.28, "ligand's_intrinsic_charge_e": -0.9}, {"ligand": "OH", "count": 1, "distances_Å": {"Mg–O": 1.793}, "bond_order": 0.36, "relaxed_force_constant_N_per_m": 227, "ligand's_intrinsic_charge_e": -0.85}], "angles_degrees": {"EtCp–Mg–O": [174]}, "centre's_charge_e": {"intrinsic": 1.75, "Bader": 1.72}, "dipole_moment_D": 1.25, "highest_filled_level_eV": -6.65, "orbital_gap_eV": 6.06, "zero_point_energy_kJ_per_mol": 399.8, "entropy_at_298_K_J_per_mol_K": 422, "strongest_harmonic_infrared_bands_[cm⁻¹,km/mol]": [[291, 84], [800, 212], [852, 66], [3040, 45], [4047, 60]], "atoms_Å": "Mg 0.000 0.000 0.000; C -0.372 0.192 2.255; C 1.028 0.045 2.072; C 2.088 1.035 2.443; C 1.864 2.427 1.867; C 1.239 -1.232 1.495; C -0.015 -1.872 1.333; C -1.012 -0.991 1.807; H -0.865 1.048 2.694; H 3.056 0.651 2.112; H 2.148 1.103 3.535; H 1.849 2.405 0.773; H 0.914 2.846 2.202; H 2.655 3.114 2.174; H 2.204 -1.651 1.246; H -0.177 -2.865 0.940; H -2.073 -1.189 1.842; O -0.049 0.848 -1.578; H -0.242 0.688 -2.493"}}, {"species": "EtCpH", "name": "1-ethylcyclopentadiene", "formula": "C7H10", "smiles": "CCC1=CC=CC1", "spin": "singlet"}], "run_times": ["search over shapes, conformers and spins, with the learned potential OrbMol-v2, 4 runs (3 to 33 atoms): 13 to 315 s each on 4 vCPUs (AMD EPYC).", "PBE0-D3(BJ) relaxations and vibrations, in the DFT code (33 atoms): 314 s on 16 vCPUs (AMD EPYC).", "single points in four functionals, with PBE0's charges and bond orders, in the DFT code, 2 runs (33 to 36 atoms): 179 to 231 s each on 16 vCPUs (AMD EPYC).", "PBE0-D3(BJ) relaxations and vibrations, in the DFT code (3 atoms): 7 s on 4 vCPUs (AMD EPYC).", "single points in four functionals, with PBE0's charges and bond orders, in the DFT code (3 atoms): 13 s on 4 vCPUs (AMD EPYC).", "PBE0-D3(BJ) relaxations and vibrations, in the DFT code, 2 runs (17 to 19 atoms): 26 to 207 s each on 8 vCPUs (AMD EPYC).", "single points in four functionals, with PBE0's charges and bond orders, in the DFT code, 2 runs (17 to 19 atoms): 40 to 148 s each on 8 vCPUs (AMD EPYC).", "CCSD(T) in a triple-zeta basis, and MP2 in a quadruple-zeta one, in the DFT code (33 atoms): 104 s on one H100.", "CCSD(T) in a triple-zeta basis, and MP2 in a quadruple-zeta one, in the DFT code (3 atoms): 3 s on 4 vCPUs (AMD EPYC).", "CCSD(T) in a triple-zeta basis, and MP2 in a quadruple-zeta one, in the DFT code, 2 runs (17 to 19 atoms): 94 to 411 s each on 16 vCPUs (AMD EPYC).", "search for the saddle point, with the learned potential OrbMol-v2 (36 atoms): 1,255 s on 4 vCPUs (AMD EPYC).", "PBE0-D3(BJ) saddle search and vibrations, in the DFT code (36 atoms): 236 s on 16 vCPUs (AMD EPYC).", "CCSD(T) in a triple-zeta basis, and MP2 in a quadruple-zeta one, in the DFT code (36 atoms): 79 s on one H200."]}